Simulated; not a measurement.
{"formula": "Ba2PtZrO6", "space_group": "Fm-3m", "property": "point defect", "of": {"defect": "Pt on Ba's site"}, "method": {"name": "HSE06 supercell at one k-point, with the atoms held where r²SCAN left them after a search in PBEsol, and corrected for its size", "program": "VASP 6.6.1, with our DFT code for the band gap and the permittivities, and pydefect 0.10.1 for the correction"}, "notes": ["Each charge's spin was chosen at a k-point that splits degenerate levels, and in PBEsol unless another came close there, so a higher one may be the true one. Only the nearest neighbours are listed, so longer bonds may be left out.", "In such a compound of Pt, HSE06's gap may be too wide as well as too narrow, and the levels' depths err with it.", "The remaining notes are on the crystal's structure and ground state.", "In our tests on compounds of Rh, Ir, Pd, Pt or Au with oxygen or a halogen, the gap in r²SCAN was typically 30 to 50% narrower than HSE06's, which may itself be too wide.", "With spin–orbit coupling a gap in r²SCAN is usually too narrow, so it needn't be nearer the real one than the gap without."], "caution": "Some of these results are doubtful; see the notes after them.", "structure": {"cell": {"a": 8.211}, "sites": [["Ba", "8c", 0.25, 0.25, 0.25], ["Pt", "4a", 0, 0, 0], ["Zr", "4b", 0.5, 0.5, 0.5], ["O", "24e", 0.2464, 0, 0]], "relaxed_in": "r²SCAN", "starting_structure": "a calculated one from the Alexandria database"}, "values": {"host_band_gap_eV": 3.31, "stable_charges": [2, 1, 0], "further_charges_may_be_stable": true, "transition_levels": [{"charges": "+2/+1", "above_valence_band_eV": 0.17, "below_conduction_band_eV": 3.14}, {"charges": "+1/0", "above_valence_band_eV": 0.46, "below_conduction_band_eV": 2.85}]}, "ground_state": {"method": "r²SCAN", "program": "our DFT code", "energy_above_hull_meV_per_atom": 0, "magnetic_order": "none"}, "notes_on_the_results": {"notes": ["Charges from +4 to 0 were calculated, in a supercell of 60 atoms whose images lie 10.1 Å apart. There, at one mean-value k-point, away from Γ, VASP relaxed 20 defect structures with PBEsol, and then, with r²SCAN, the best at each charge that the defect held. A relaxation stops, often at its first step in the second functional, once it is predicted to gain under 4 meV more in the first or 8 meV in the second, and that gain is counted. One that runs out of steps may have up to 50 meV left. The size correction (after Kumagai and Oba) uses a static permittivity of 19.7.", "VASP then ran HSE06 on four of the defect's structures and on the perfect cell, with the atoms held. Those are the states that were stable in r²SCAN or might become so, with any other spin that lay lowest in PBEsol but that neither of the two could hold, and the hybrid hasn't tested any other charge. The valence-band top is the perfect cell's highest level, moved by r²SCAN's step from its k-point to the true top, and the gap of 3.3 eV is HSE06's by our DFT code. These values leave out spin–orbit coupling, which narrows the ground state's gap by 0.12 eV.", "As the Fermi level rises through the gap, the defect's charge goes from +2 to +1, then 0. (+2/+1) lies 0.17 eV above the valence-band top and 3.14 eV below the conduction-band bottom. (+1/0) lies 0.46 eV above the valence-band top and 2.85 eV below the conduction-band bottom. No negative state was found to be stable in the gap.", "Counting from the valence-band top, the study from r²SCAN's energies, in the same gap, has (+2/+1) at 0.54 eV; (+1/0) at 0.85 eV.", "At a charge of +2, it has 5 O at 2.03 to 2.11 Å, where Ba had 12 O at 2.90 Å (of which 7 O are now 3.23 to 3.93 Å away), and lies 1.0 Å off the site. At a charge of +1, with one unpaired electron and 93% of the atoms' spin on one Pt and one O, it has 5 O at 2.11 to 2.21 Å, where Ba had 12 O at 2.90 Å (of which 7 O are now 3.23 to 3.91 Å away), and lies 1.0 Å off the site. At a charge of 0, it has 4 O at 2.05 Å, where Ba had 12 O at 2.90 Å (of which 8 O are now 3.42 to 4.24 Å away), and lies 1.6 Å off the site.", "In HSE06 some of the charge is in a band at a charge of +3, so that state is left out.", "At a charge of +2, HSE06 leaves a force of 1.9 eV/Å, net of any in the perfect cell, on an atom, so that state might gain up to some tenths of an eV by relaxing.", "Where Pt has a partly filled d or f shell, its levels are less sure, since its structures and spins come from semilocal functionals, and a hybrid too can misplace such a shell. No run was made at a negative charge, since the search stops where PBEsol shows no level of the defect's own for more electrons, so such a state isn't ruled out. That near the valence-band top, and at so high a charge, (+2/+1) may not lie in the gap at all, given the error of the correction for the cell's size."], "on_the_method": {"known_error": "This sort of defect wasn't checked systematically, but donors' levels deeper than 0.1 eV were 0.3 eV from measured ones on average, and anion vacancies' 0.5 eV."}}, "run_times": {"this_property": ["Our DFT code, HSE06 single point (10 atoms, 4×4×4 k-mesh): 10 s on 16 vCPUs (AMD EPYC).", "Our DFT code, r²SCAN single point with band energies (10 atoms, 5×5×5 k-mesh, bands at 4 k-points): 10 s on 4 vCPUs (Intel Xeon).", "Our DFT code, r²SCAN DFPT Γ-point phonons, permittivity and Born charges with their ground state (10 atoms, 5×5×5 k-mesh, further k-points of its own for the field's response): 25 s on 16 vCPUs (AMD EPYC).", "pydefect, finite-size charge corrections, 21 runs: 1 to 3 s each on 4 vCPUs (AMD EPYC), summing to 51 s.", "Its runs, timed or not, include those on the perfect crystal, and the semilocal search for the defect's structures."]}}